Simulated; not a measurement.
{"formula": "ScTiCo2", "space_group": "P4/mmm", "property": "magnetic ground state among collinear orders", "method": {"name": "r²SCAN", "program": "dft", "known_error": "On metals of V to Ni other than oxides and halides in our tests, it told rightly whether a magnet has a net moment or is an antiferromagnet in 82 of 96, made strong magnets' net moments 14% too large on average, and gave moments to 13 of 22 that have no magnetic order. Its competing phases and elements may have used any of our builds. Put on one zero, their energies agreed within 0.13 meV per atom in nine of ten, but about one magnetic run in fifty ended in another state."}, "notes": ["The moments are spins alone, and a site's is that within a sphere whose radius is about 0.4 of its atom's shortest bond.", "The polarisation is averaged over about 0.1 eV.", "Moments that are too large can reverse the polarisation's sign, as they do in iron.", "r²SCAN puts the magnetic metals Cr, Fe and Co too low in energy beside many of their compounds, so one that has been made can seem unstable, most of all where that element is among its competing phases.", "In our tests r²SCAN made most magnetic metals' net moments too large, a few by over half. A weak moment can be several times too large, and even a large one may not be real."], "caution": "Some of these results are doubtful; see the notes after them.", "values": {"magnetic_order": "ferrimagnetic", "kind_of_order_is_decided_in_this_method": true, "net_moment_μB_per_formula_unit": 1.07, "magnetisation_T": 0.22, "site_moments_μB": {"Sc": -0.27, "Ti": -0.52, "Co": 1.3}, "spin_polarisation_at_fermi_level_percent": 62, "list_of_orders": [{"order": "the ground state's order (spins opposed in all of the Co–Ti pairs at 2.65 Å, none of the Co–Co pairs at 3.05 Å and none at 3.07 Å)", "energy_meV_per_magnetic_atom": 0}, {"order": "spins opposed in all of the Co–Co pairs at 3.05 Å and none at 3.07 Å (no moment on Ti)", "energy_meV_per_magnetic_atom": 81}, {"order": "spins opposed in none of the Co–Co pairs at 3.05 Å and half at 3.07 Å (no moment on Ti)", "energy_meV_per_magnetic_atom": 89}]}, "structure": {"cell": {"a": 4.335, "c": 3.052}, "sites": [["Sc", "1a", 0, 0, 0], ["Ti", "1c", 0.5, 0.5, 0], ["Co", "2e", 0, 0.5, 0.5]], "relaxed_in": "r²SCAN", "starting_structure": "a calculated one from the Alexandria database"}, "ground_state": {"method": "r²SCAN", "program": "dft", "energy_above_hull_meV_per_atom": 33}, "notes_on_the_results": {"notes": ["By their coarse meshes of k-points, the list's energies can be several meV off.", "The crystal lies 33 meV per atom above another structure of this formula, one from OQMD in space group P4/mmm too but with its atoms arranged differently.", "This is the lowest state found from nine collinear starts. The list's distances and energies, per Co, are from rougher runs with fewer k-points, on the structure relaxed from parallel spins. Some spins of a parallel start turned over by themselves, so there is no relaxed parallel state to compare with. The list leaves out further states, from +136 up."]}}